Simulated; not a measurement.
{"formula": "ZnRhF5", "space_group": "C2/c", "property": "relaxed structure and formation energy", "method": {"name": "r²SCAN", "program": "dft", "known_error": "On oxides and halides in our tests, it missed measured formation enthalpies by 0.07 eV per atom and volumes by 1% on average. Its competing phases and elements may have used any of our builds. Put on one zero, their energies agreed within 0.13 meV per atom in nine of ten, but about one magnetic run in fifty ended in another state."}, "notes": ["The hull is built from a list of measured and predicted phases of these elements, in the same method. Most of those were relaxed by a learned potential and then loosely by DFT, which in a few left the potential's cell as it was.", "In our tests the cohesive energies of 22 transition metals missed by 0.4 eV per atom on average, and a compound carries its elements' errors in proportion.", "A label such as F1 counts that element's sites, in the structure's order.", "The formation energy is relative to hcp Zn, fcc Rh and F₂ molecules.", "In our tests on compounds of Rh, Ir, Pd, Pt or Au with oxygen or a halogen, the gap in r²SCAN was typically 30 to 50% narrower than HSE06's, which may itself be too wide."], "caution": "Some of these results are doubtful; see the notes after them.", "structure": {"cell": {"a": 8.333, "b": 6.293, "c": 7.351, "beta": 114.21}, "sites": [["Zn", "4e", 0, 0.4811, 0.25], ["Rh", "4a", 0, 0, 0], ["F", "4e", 0, 0.1179, 0.25], ["F", "8f", -0.035, 0.3059, 0.5337], ["F", "8f", 0.2482, 0.5662, 0.8546]], "relaxed_in": "r²SCAN", "before_relaxation": {"source": "a calculated one from the Alexandria database", "space_group": "C2/c", "cell": {"a": 8.19, "b": 7.15, "c": 7.977, "beta": 119}, "sites": [["Zn", "4e", 0, 0.3773, 0.25], ["Rh", "4a", 0, 0, 0], ["F", "4e", 0, 0.0451, 0.25], ["F", "8f", 0.0257, 0.2798, 0.4953], ["F", "8f", 0.2228, 0.4662, 0.8618]]}}, "values": {"formation_energy_eV_per_atom": -2.074, "energy_above_hull_meV_per_atom": 71, "cohesive_energy_eV_per_atom": 3.69, "band_gap_eV": 1.37, "gap_is_direct": true, "least_direct_gap_eV": 1.37, "density_g_per_cm3": 4.97, "volume_Å3_per_atom": 12.55, "magnetic_order": "none", "dimensions_of_bonding": 3, "is_polar": false, "nearest_neighbours_Å": {"Zn–F": 1.91, "Rh–F": 1.97}, "neighbours": {"Zn": "7 F (4 at 1.91 to 2.01 and 3 at 2.29 to 2.48 Å) [distorted ZnF₇ pentagonal bipyramid]", "Rh": "6 F (2 at 1.97 and 4 at 1.98 Å) [RhF₆ octahedron, angles 79 to 101°]", "F1": "2 Rh at 1.98 Å (136° apart) and 1 Zn at 2.29 Å", "F2": "1 Rh at 1.98 Å and 2 Zn at 2.01 and 2.48 Å", "F3": "1 Zn at 1.91 Å and 1 Rh at 1.97 Å (Zn–F–Rh 157°)"}, "shortest_distances_of_other_pairs_Å": {"Zn–Rh": 3.54, "Rh–Rh": 3.68, "Zn–Zn": 3.68}, "lowest_mixture_of_other_formulas": [{"formula": "RhF3", "space_group": "R-3c", "share_of_atoms": 0.571, "formation_energy_eV_per_atom": -1.811, "structure_is_from": "the Materials Project"}, {"formula": "ZnF2", "space_group": "P4_2/mnm", "share_of_atoms": 0.429, "formation_energy_eV_per_atom": -2.591, "structure_is_from": "the Materials Project"}], "energy_above_that_mixture_meV_per_atom": 71}, "notes_on_the_results": {"notes": ["DFT reaches this structure both by itself and after a learned potential has taken the relaxation's first steps. No distortion of lower symmetry was looked for, except any that an order of spins or orbitals brings, so the crystal may be unstable against one.", "The crystal's relaxation moved far from the starting structure.", "Through its 7 F, Zn shares edges with 2 Zn and 2 Rh, and corners with 4 Rh. Through its 6 F, Rh shares edges with 2 Zn, and corners with 4 Zn and 2 Rh (Rh–F–Rh 136°).", "Another structure of this formula, one built by analogy in space group P2_1/c, lies 2 meV per atom above the crystal, which counts as a tie, and its volume is about 2% smaller.", "The relaxed crystal is itself among the listed phases, one built by analogy with a form of ZnCoF₅.", "No moments survive from a start with parallel spins.", "The band gap is direct, at the zone-boundary point k = (1, 0, 0). Here k is in the reciprocal axes of the conventional cell."]}, "run_times": {"relaxation_and_ground_state": ["The learned potential PET-MAD, first guess at the structure, which DFT may not use (14 atoms): 19 s on 4 vCPUs (AMD EPYC).", "r²SCAN single point, 2 runs (14 atoms, 63 k-points, spin-polarised): 15 to 16 s each on 4 vCPUs (AMD EPYC).", "r²SCAN single point (14 atoms, 245 k-points): 7 s on 16 vCPUs (AMD EPYC).", "r²SCAN relaxation, 5 runs (14 atoms, 63 k-points): from 3 s (2 steps) to 15 s (13 steps) on 16 vCPUs (AMD EPYC), summing to 47 s.", "r²SCAN single point with band energies (14 atoms, 63 k-points, bands at 108 k-points): 7 s on 16 vCPUs (AMD EPYC).", "r²SCAN single point with band energies (14 atoms, 63 k-points, bands at 5 k-points): 8 s on 4 vCPUs (AMD EPYC).", "Together these used 20 vCPU-minutes."]}}